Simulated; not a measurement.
{"formula": "HfAl8", "space_group": "I4/mmm", "property": "Bader charges", "method": {"name": "r²SCAN, with Bader's analysis of the density", "program": "our DFT code", "known_error": "In our tests on over 100 crystals, our DFT code's and VASP's mean charges of an element differed by 0.01 e in the median, and by about 0.3 e at most, in perchlorates, where our DFT code's match a calculation with all the electrons."}, "notes": ["Sites are numbered by element in the order of the structure's list, and are given only where an element's atoms differ by 0.05 e or more.", "A Bader charge is not an oxidation state: in a salt it's usually smaller, and in an alloy it also counts how the atoms share the space.", "Our own script averages the atoms' charges, and gives any maximum of the density on a bond between two like atoms of a non-metal or metalloid to those atoms.", "Electrons between the atoms, as in an electride, count as an atom's unless the density has a maximum there.", "The values leave out spin–orbit coupling."], "values": {"mean_charges_e": {"Hf": 0.64, "Al": -0.08}, "charges_of_unlike_sites_e": {"Al1": 0.01, "Al2": -0.17}, "mean_basin_volumes_Å3": {"Hf": 17.4, "Al": 16.5}}, "structure": {"cell": {"a": 8.626, "c": 4.007}, "sites": [["Hf", "2a", 0, 0, 0], ["Al", "8h", 0.3313, 0.3313, 0], ["Al", "8i", 0.3357, 0, 0]], "relaxed_in": "r²SCAN", "starting_structure": "a calculated one from the Alexandria database"}, "ground_state": {"method": "r²SCAN", "program": "our DFT code", "energy_above_hull_meV_per_atom": 102, "magnetic_order": "none"}, "run_times": {"this_property": ["Our DFT code, r²SCAN single point with Bader charges (9 atoms, 648 k-points): 22 s on 4 vCPUs (Intel Xeon)."]}}